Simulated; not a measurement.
{"formula": "HfGe2", "space_group": "Cmcm", "property": "Seebeck coefficient against doping and temperature", "of": {"carriers": "electrons"}, "method": {"name": "Boltzmann equation at a constant relaxation time, on HSE06's bands with spin–orbit coupling, as our own script fitted them to its levels and r²SCAN's", "program": "The DFT code and BoltzTraP2 26.3.1", "known_error": "In our tests on five undoped semimetals at 300 K, it had the wrong sign in two, and missed the measured coefficients by 8 to 79 μV/K, while it gave another, Fe₂VAl, a false gap of about 1 eV. In later tests with the DFT code on ScAs and WSi₂, whose bands overlap by over 1 eV, it had the right signs, and missed their small coefficients by up to 7 μV/K. Our only test on a doped crystal whose bands overlap by over 0.1 eV in r²SCAN was Cu₃SbSe₄, which is really a semiconductor, and there it missed measured coefficients by up to 370 μV/K."}, "notes": ["Each mass is that of one parabolic band with as many electrons and the same conductivity or Seebeck coefficient. Those are of the electrons alone, and count the undoped crystal's own among them.", "The values without an axis are for grains of all orientations side by side.", "While one sign of carrier conducts, the coefficient depends on how the relaxation time changes with energy, and not on its length. The second set of values has scattering in proportion to the density of states, which in doped crystals missed measurements by more, nearly always falling short, and sometimes had the wrong sign. Among undoped semimetals it had the measured sign in CoSi, NbP, NbAs, TaAs and ScAs, but on r²SCAN's bands not in Fe₂VAl.", "Doping only moves the Fermi level in the static crystal's bands, which is crude at 10²¹ per cm³. Phonon drag and polarons are left out, and whether the crystal can be so doped or so heated isn't calculated."], "caution": "Some of these results are doubtful; see the notes after them.", "values": {"seebeck_coefficient_microvolt_per_K": null}, "structure": {"cell": {"a": 3.788, "b": 15.046, "c": 3.747}, "sites": [["Hf", "4c", 0, 0.1065, 0.25], ["Ge", "4c", 0, 0.4409, 0.25], ["Ge", "4c", 0, 0.7499, 0.25]], "relaxed_in": "r²SCAN", "starting_structure": "a measured one from the Crystallography Open Database"}, "ground_state": {"method": "r²SCAN", "program": "dft", "energy_above_hull_meV_per_atom": 0, "magnetic_order": "none"}, "notes_on_the_results": {"notes": ["The interpolation misses further points by about 17 meV and puts a band edge 55 meV beyond every calculated level, which is more than our check allows. So the figures are only a guide, and aren't counted as this crystal's values.", "The bands are r²SCAN's, corrected by a fit to HSE06's own levels at 60 k-points. Near the edges the fit misses a point that is left out of it by about 13 meV, on average.", "The bands have an overlap of 0.89 eV, against an overlap of 0.78 eV in r²SCAN with spin–orbit coupling. A narrow gap or an overlap can change much with the method, and these results with it.", "Within 0.3 eV of their bottom, the conduction bands have minima at a point near k = (0, 1, 0.47) (2 valleys), at the zone-boundary point k = (0.5, 0.5, 0) (2 valleys, 0.08 eV higher), at a point near k = (0.24, 0.01, 0) (2 valleys, 0.10 eV higher), at a point near k = (0.07, 0.01, 0.26) (4 valleys, 0.11 eV higher) and further off at other points. Here k is in the reciprocal axes of the conventional cell. Valleys with a barrier of under 15 meV between them count as one.", "BoltzTraP2 interpolated the bands from 812 k-points that symmetry leaves distinct, and misses further points in and around the overlap by about 17 meV.", "If the real crystal has a gap, even HSE06 may leave it too narrow or closed, since the structure was relaxed without one, which can move the bonds that set it.", "The undoped crystal's own electrons and holes change the coefficient by 10 μV/K or more up to 10²¹ per cm³ at 300 K, up to 10²¹ at 600 K and up to 10²¹ at 900 K, and the second set's often at heavier doping and lower temperature too. Those values hang on the overlap, and on giving electrons and holes the same relaxation time.", "The undoped values hang on the overlap, and the coefficient above all on the assumption that electrons and holes have the same relaxation time. At 300 K the two sets disagree even in its sign, so the bands alone don't settle it.", "The highest power factor is sought among the dopings of 10¹⁷ to 10²¹ per cm³ that give the coefficient the carriers' own sign, and leave the Fermi level within 0.5 eV of the overlap. At 300 and 600 K it is still rising at one of those limits. At 300, 600 and 900 K its coefficient is under 100 μV/K in size, so the carriers' own conduction of heat would leave a poor thermoelectric."]}, "run_times": {"this_property": ["r²SCAN+SOC single point with band energies, 13 runs (6 atoms, 448 k-points): from 13 s (bands at 89 k-points) to 22 s (bands at 97 k-points) on 16 vCPUs (AMD EPYC), summing to 3.7 min.", "Gaussian-process model of a hybrid's correction to the bands, 4 runs: 1 to 2 s each on 4 vCPUs (Intel Xeon), summing to 7 s.", "HSE06+SOC single point with band energies, 3 runs (6 atoms, 60 k-points, light settings): from 5.1 min (bands at 12 k-points) to 12 min (bands at 18 k-points) on 16 vCPUs, summing to 22 min.", "BoltzTraP2, band interpolation and Boltzmann transport (6 atoms, 7 bands, 812 irreducible k-points): 35 s on 4 vCPUs (Intel Xeon).", "BoltzTraP2, band interpolation and search for valleys (6 atoms, 7 bands, 812 irreducible k-points): 31 s on 4 vCPUs (Intel Xeon).", "Together these used 6.9 vCPU-hours."]}}